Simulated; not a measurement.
{"formula": "Sc3Co2Ni7", "space_group": "R-3m", "property": "relaxed structure and formation energy", "method": {"name": "r²SCAN", "program": "dft", "known_error": "On magnetic metals in our tests, it missed measured formation enthalpies by 0.08 eV per atom and volumes by 2% on average. Its competing phases and elements may have used any of our builds. Put on one zero, their energies agreed within 0.13 meV per atom in nine of ten, but about one magnetic run in fifty ended in another state."}, "notes": ["A learned potential took the relaxation's first steps, and DFT finished it. No distortion of lower symmetry was looked for, except any that an order of spins or orbitals brings, so the crystal may be unstable against one.", "The hull is built from a list of measured and predicted phases of these elements, in the same method. Most of those were relaxed by a learned potential and then loosely by DFT, which in a few left the potential's cell as it was.", "In our tests the cohesive energies of 22 transition metals missed by 0.4 eV per atom on average, and a compound carries its elements' errors in proportion.", "The states at the Fermi level are averaged over about 0.1 eV.", "A label such as Sc1 counts that element's sites, in the structure's order.", "The formation energy is relative to hcp Sc (ferromagnetic in r²SCAN, unlike the real metal; the moments lower that metal by about 40 meV per Sc atom), ferromagnetic fcc Co (lower in r²SCAN than its usual form) and ferromagnetic fcc Ni.", "Our list of phases has no other structure of this formula, so none was compared.", "r²SCAN puts the magnetic metals Cr, Fe and Co too low in energy beside many of their compounds, so one that has been made can seem unstable, most of all where that element is among its competing phases. In our tests, the formation energies of CoSb, Co₂P, Zr₂Co, HfCo₂, FeGe, FeSi and Cr₃Si lay about 0.1 to 0.2 eV per atom above measured ones, but those of Pt's alloys with Cr or Fe (CrPt₃, FePt, FePt₃ and Fe₃Pt) lay about as far below.", "r²SCAN can give a metal moments that are too large, or that the real one lacks, and can choose the wrong order."], "values": {"formation_energy_eV_per_atom": -0.337, "energy_above_hull_meV_per_atom": 41, "cohesive_energy_eV_per_atom": 4.85, "band_gap_eV": 0.0, "states_at_fermi_level_per_eV_per_atom": 0.81, "unenhanced_sommerfeld_coefficient_mJ_per_K2_per_mol_of_atoms": 1.92, "density_g_per_cm3": 7.08, "volume_Å3_per_atom": 12.97, "magnetic_order": "ferromagnetic", "kind_of_order_is_decided_in_this_method": true, "net_moment_μB_per_formula_unit": 4.48, "dimensions_of_bonding": 3, "is_polar": false, "nearest_neighbours_Å": {"Ni–Ni": 2.38, "Co–Ni": 2.39, "Sc–Ni": 2.73, "Sc–Co": 2.76}, "neighbours": {"Sc1": "6 Co at 2.76 Å, 12 Ni at 3.09 Å and 2 Sc at 3.28 Å", "Sc2": "12 Ni (6 at 2.73, 3 at 2.84 and 3 at 2.97 Å) and 4 Sc (3 at 3.06 and 1 at 3.28 Å)", "Co": "6 Ni (3 at 2.39 and 3 at 2.40 Å), 3 Sc at 2.76 Å and 3 Co at 2.76 Å", "Ni1": "6 Ni at 2.42 Å and 6 Sc at 2.84 Å [icosahedron]", "Ni2": "5 Ni (2 at 2.38, 2 at 2.40 and 1 at 2.42 Å), 2 Co at 2.39 and 2.40 Å and 5 Sc (2 at 2.73, 1 at 2.97 and 2 at 3.09 Å) [icosahedron]"}, "lowest_mixture_of_other_formulas": [{"formula": "ScNi2", "space_group": "Fd-3m", "share_of_atoms": 0.5, "formation_energy_eV_per_atom": -0.488, "structure_is_from": "the Materials Project"}, {"formula": "ScNi3", "space_group": "R-3m", "share_of_atoms": 0.333, "formation_energy_eV_per_atom": -0.401, "structure_is_by_analogy": true}, {"formula": "Co", "share_of_atoms": 0.167}], "energy_above_that_mixture_meV_per_atom": 41}, "structure": {"cell": {"a": 4.777, "c": 23.626}, "sites": [["Sc", "3a", 0, 0, 0], ["Sc", "6c", 0, 0, 0.1388], ["Co", "6c", 0, 0, 0.3334], ["Ni", "3b", 0, 0, 0.5], ["Ni", "18h", 0.1657, 0.8343, 0.2504]], "relaxed_in": "r²SCAN", "before_relaxation": {"source": "a calculated one from the Alexandria database", "space_group": "R-3m", "cell": {"a": 4.812, "c": 23.869}, "sites": [["Sc", "3a", 0, 0, 0], ["Sc", "6c", 0, 0, 0.1389], ["Co", "6c", 0, 0, 0.3335], ["Ni", "3b", 0, 0, 0.5], ["Ni", "18h", 0.1656, 0.8344, 0.2502]]}}, "notes_on_the_results": {"notes": ["The relaxed crystal is itself among the listed phases, one from Alexandria."]}, "run_times": {"relaxation_and_ground_state": ["The learned potential PET-OMat, first guess at the structure, which DFT may not use (12 atoms): 9 s on 4 vCPUs (AMD EPYC).", "r²SCAN single point (12 atoms, 64 k-points, spin-polarised): 62 s on 4 vCPUs (Intel Xeon).", "r²SCAN relaxation, 4 runs (spin-polarised): from 22 s (12 atoms, 256 k-points, 4 steps) to 5.6 min (48 atoms, 64 k-points, 6 steps) on 16 vCPUs, summing to 7.8 min.", "r²SCAN single point, 5 runs (12 atoms, light settings): from 13 s (242 k-points) to 43 s (242 k-points, spin-polarised) on 4 vCPUs (Intel Xeon), summing to 2.5 min.", "r²SCAN single point, 10 runs (spin-polarised): from 19 s (24 atoms, 121 k-points, light settings) to 4.6 min (48 atoms, 196 k-points) on 16 vCPUs, summing to 12 min.", "r²SCAN single point with band energies (12 atoms, 784 k-points, bands at 154 k-points, spin-polarised): 64 s on 16 vCPUs (Intel Xeon).", "Together these used 5.9 vCPU-hours."]}}